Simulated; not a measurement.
{"subject": "cubic BN with Ge on 3.12% of the B sites (2.7×10²¹ cm⁻³)", "series": ["Dopants on 3.12% of the B sites of cubic BN (2.7×10²¹ cm⁻³)", "Ge on B in cubic BN"], "host": {"name": "cubic BN", "space_group": "F-43m", "conventional_vectors_ang": {"a": [3.61, 0.0, 0.0], "b": [0.0, 3.61, 0.0], "c": [0.0, 0.0, 3.61]}, "about": "Its lattice was relaxed beforehand in our DFT code, with r²SCAN.", "conduction_edge_at": "X", "valence_edge_at": "Γ"}, "cell": {"about": "One neutral dopant in a periodic cell with the undoped lattice, so the dopants form an ordered array, all of them substitutional, with no pairs, clusters or compensating defects. It doesn't show whether so much can be dissolved, or how much of it would be active in a real sample. In particular, one neutral dopant can't form a negative DX centre by taking another's electron.", "formula": "B31N32Ge", "nearest_dopants_apart_ang": 7.2, "vectors_ang": [[7.219, 0.0, 0.0], [0.0, 7.219, 0.0], [0.0, 0.0, 7.219]]}, "structure": {"method": "r²SCAN in VASP 6.6.1 (our patched build), on a k-mesh of 4×4×4, shifted off Γ, with our own optimiser. PBEsol first relaxed 6 starts with no symmetry in a cell of 64 atoms: the dopant on its site, with its neighbours moved out or in, with a bond broken in either of two ways, and shaken. r²SCAN then relaxed the lowest few there, each with the symmetry that it nearly had, and the best once more with no symmetry and a bond stretched. A form with less symmetry is taken only if it's lower by about 0.03 eV. In r²SCAN, a dopant whose valence differs from the replaced atom's began with a moment, and unless one is given lost it, or was lower without it. A hybrid's own relaxation, which wasn't run, might trap a carrier that this leaves free.", "site": "B site, beside 4 N", "point_group": "-43m", "keeps_the_site's_symmetry": true, "dopant's_move_ang": 0.0, "bonds_ang": ["N 1.758", "N 1.758", "N 1.758", "N 1.758"], "the_replaced_atom's_bonds_ang": ["N 1.563", "N 1.563", "N 1.563", "N 1.563"], "atoms_near_the_dopant_ang": ["Ge 0.000 0.000 0.000", "N 1.015 -1.015 -1.015", "N 1.015 1.015 1.015", "N -1.015 -1.015 1.015", "N -1.015 1.015 -1.015", "B 0.006 1.848 1.848", "B -0.006 1.848 -1.848", "B -0.006 -1.848 1.848", "B 0.006 -1.848 -1.848", "B 1.848 0.006 1.848", "B 1.848 -0.006 -1.848", "B 1.848 1.848 0.006", "B 1.848 -1.848 -0.006", "B -1.848 -0.006 1.848", "B -1.848 0.006 -1.848", "B -1.848 1.848 -0.006", "B -1.848 -1.848 0.006", "N 0.902 -0.902 2.710", "N 0.902 0.902 -2.709", "N 0.902 2.710 -0.902", "N 0.902 -2.709 0.902", "N 2.710 -0.902 0.902", "N 2.710 0.902 -0.902", "N -2.709 -0.902 -0.902", "N -2.709 0.902 0.902", "N -0.902 -0.902 -2.709", "N -0.902 0.902 2.710", "N -0.902 2.710 0.902", "N -0.902 -2.709 -0.902"]}, "lattice_strain": {"method": "r²SCAN in VASP 6.6.1 (our patched build): the doped cell's stress, less the undoped cell's and corrected for the plane waves' cutoff and the forces left on its atoms, over the host's stiffness. This is the strain that would free the cell, to first order, averaged over the dopant's orientations. It includes the free carriers' own effect. The bands below are at the undoped lattice, and the gap's further change is the undoped host's under this strain, in r²SCAN.", "known_error": "Against measured lattices, for 17 dopants in Si, Ge, diamond, GaAs, GaSb and two oxides, the median error in the strain over the dopants' density was 0.25 Å³, or 9%, with every sign right, which passed our check. In those oxides, Nb's in SrTiO₃ was 1% too large, and Sn's in In₂O₃ 37% too small. It has no layered host.", "mean_linear_strain_percent": 0.914, "linear_strain_over_the_dopants'_density_ang3": 3.44, "gap's_further_change_eV": -0.036}, "bands": {"method": "Each method is a self-consistent run in VASP 6.6.1 (our patched build) on the structure above, with a Gaussian smearing of 0.08 eV and no spin–orbit coupling. Our own script unfolds its orbitals by projecting them on the host's Bloch states. A doped cell's band edge is where most of the weight of the host's edge state has gone, so the dopant's own states may lie in the gap beyond it. Where the dopant splits degenerate states, an edge or valley is the mean of those that fold onto one k-point of the cell. Changes are from the same cell with no dopant, and an edge's own shift is against the mean potential at the cores of the host's atoms beyond the dopant's neighbours. A share on an atom is that of the weight within all the atoms' spheres. Carriers count as free where over half of their orbital (or 35%, if that gives a whole number of them) lies on the host's few states nearest the edge, or nearly all on its nearest dozen, and the edge itself holds some. Two filled orbitals that share one such state evenly count as one. The plane waves reach 430 eV, with the PAW files B_GW, Ge_d_GW and N_GW. The undoped host's Fermi surface for that many carriers comes from fine k-meshes of its primitive cell, in the same method, at 0 K, and gives the rigid bands' values. The unfolded band's shift and slope at 2 pairs of k-points then give the values with the dopant, and those with the same carriers in a uniform background in its place. Those points lie away from the array's Bragg planes, on HSE06's surface for the nearest of 0.5, 1, 2 or 3 carriers in the cell. An ordered array also slows an orbital just by mixing in the host's states that it folds nearby, as a random alloy wouldn't. So the slope is divided by that which the same mixture of up to 14 of the nearest would have in the rigid bands. The Fermi level and the edges keep the array's repulsion between those states, except among nearly level ones, whose mean is taken. The optical mass is ne²/ε₀ωp², with ωp unscreened, so a measured plasma edge lies lower by about √ε∞. It has no enhancement by phonons. None of these functionals has the carriers' dynamical screening, which narrows a real doped crystal's gap, and only the hybrid has part of their exchange.", "known_error": "The masses missed our check against measured plasma energies: for 10 pairs of host and dopant, HSE06's median error was 32%, and the meta-GGAs' 19 to 34%. In HSE06, Mo in In₂O₃ got no mass, and counts as a miss. P in Ge was within 1%, Sn in In₂O₃ about 10% too light, C in GaAs 45% too heavy, and Nb in SrTiO₃ 65% too light. Two labs' masses for Al in ZnO themselves differ by a factor of 1.8. The rise of the absorption edge, or of the Fermi level over the valence edge, missed our check: for 10 donors in oxides and GaN, HSE06's was always above the measured one, by a median of 0.24 eV, or 82%, and the meta-GGAs' by 0.23 to 0.29 eV. It had the right order in 39 of the 41 pairs of one lab's samples that differ by over 0.05 eV. The gap's narrowing by carriers missed our check: for Si in β-Ga₂O₃ and Zn in GaAs, HSE06 gave only about 12% of that inferred from measurements, and the meta-GGAs about 5%. In our tests on F in ZnO and Al in Si, a cutoff of 620 eV with finer grids moved the meta-GGAs' change of gap, Fermi level and mass by at most 1%. For Al in 54 atoms of Si, a finer k-mesh moved HSE06's by 3%, 1% and under 1%. The array's shape matters. For 147 dopants in two shapes of cell, scaled to one concentration, r²SCAN's change of gap differed by a median of 0.012 eV (28% of it), and for one in ten by over 0.04 eV, or more than its own size. Between two shapes of cell, for 120 donors and acceptors in r²SCAN, the dopant's effect on the Fermi level differed by a median of 0.006 eV (2% of its depth), and for one in ten by over 0.04 eV (9%). Its effect on the mass differed by under 4% of the mass for nine in ten.", "HSE06, a screened hybrid": {"k_mesh": "3×3×3, through Γ", "spin": "It was run without spin.", "outcome": "Each dopant gives 1 free electron to the host's conduction band, or 2.7×10²¹ cm⁻³.", "undoped_gap_eV": 5.785, "gap_change_eV": -0.251, "conduction_edge": {"shift_eV": -0.331, "weight_kept_percent": 98, "on_the_dopant_percent": 9.7}, "valence_edge": {"shift_eV": -0.08, "weight_kept_percent": 98, "on_the_dopant_percent": 0.9}, "free_electrons": {"with_the_dopant": {"fermi_level_above_the_conduction_edge_eV": 0.781, "fermi_level_above_the_valence_edge_eV": 6.315, "optical_mass_in_electron_masses": 0.427, "unscreened_plasma_energy_eV": 2.93}, "undoped_in_a_uniform_background": {"gap_change_eV": -0.117, "fermi_level_above_the_conduction_edge_eV": 0.79, "optical_mass_in_electron_masses": 0.419, "unscreened_plasma_energy_eV": 2.96}, "undoped_with_rigid_bands": {"fermi_level_above_the_conduction_edge_eV": 0.762, "optical_mass_in_electron_masses": 0.43, "unscreened_plasma_energy_eV": 2.92, "states_at_the_fermi_level_per_eV_cm3": 5.7e+21}}, "band_at_the_fermi_surface": {"slope_over_the_undoped_band's": 1.01, "at_each_pair_of_k_points": [1.01, 1.01], "with_only_the_seven_nearest_put_down_to_the_array": 1.01, "with_the_array's_own_slowing": 1.0, "weight_kept_percent": 96, "on_the_dopant_percent": 9.8, "mostly_in_its_shell": "p", "on_the_replaced_atom_when_undoped_percent": 1.9}}, "r²SCAN, a meta-GGA": {"k_mesh": "6×6×6, shifted off Γ", "spin": "It was run without spin.", "outcome": "Each dopant gives 1 free electron to the host's conduction band, or 2.7×10²¹ cm⁻³.", "undoped_gap_eV": 4.99, "gap_change_eV": -0.155, "conduction_edge": {"shift_eV": -0.233, "weight_kept_percent": 98, "on_the_dopant_percent": 9.7}, "valence_edge": {"shift_eV": -0.078, "weight_kept_percent": 98, "on_the_dopant_percent": 0.9}, "free_electrons": {"with_the_dopant": {"fermi_level_above_the_conduction_edge_eV": 0.735, "fermi_level_above_the_valence_edge_eV": 5.569, "optical_mass_in_electron_masses": 0.449, "unscreened_plasma_energy_eV": 2.86}, "undoped_in_a_uniform_background": {"gap_change_eV": -0.023, "fermi_level_above_the_conduction_edge_eV": 0.743, "optical_mass_in_electron_masses": 0.441, "unscreened_plasma_energy_eV": 2.88}, "undoped_with_rigid_bands": {"fermi_level_above_the_conduction_edge_eV": 0.741, "optical_mass_in_electron_masses": 0.442, "unscreened_plasma_energy_eV": 2.88, "states_at_the_fermi_level_per_eV_cm3": 5.8e+21}, "rigid_bands'_change_with_spin_orbit_coupling": {"fermi_level's_depth_eV": 0.0, "optical_mass_percent": 0}}, "band_at_the_fermi_surface": {"slope_over_the_undoped_band's": 0.98, "at_each_pair_of_k_points": [0.99, 0.98], "with_only_the_seven_nearest_put_down_to_the_array": 0.98, "with_the_array's_own_slowing": 0.98, "weight_kept_percent": 96, "on_the_dopant_percent": 9.8, "mostly_in_its_shell": "p", "on_the_replaced_atom_when_undoped_percent": 1.9}}, "TASK, a meta-GGA made for band gaps": {"k_mesh": "6×6×6, shifted off Γ", "spin": "It was run without spin.", "outcome": "Each dopant gives 1 free electron to the host's conduction band, or 2.7×10²¹ cm⁻³.", "undoped_gap_eV": 5.444, "gap_change_eV": -0.195, "conduction_edge": {"shift_eV": -0.269, "weight_kept_percent": 98, "on_the_dopant_percent": 9.8}, "valence_edge": {"shift_eV": -0.074, "weight_kept_percent": 98, "on_the_dopant_percent": 0.9}, "free_electrons": {"with_the_dopant": {"fermi_level_above_the_conduction_edge_eV": 0.781, "fermi_level_above_the_valence_edge_eV": 6.03, "optical_mass_in_electron_masses": 0.425, "unscreened_plasma_energy_eV": 2.93}, "undoped_in_a_uniform_background": {"gap_change_eV": -0.06, "fermi_level_above_the_conduction_edge_eV": 0.79, "optical_mass_in_electron_masses": 0.418, "unscreened_plasma_energy_eV": 2.96}, "undoped_with_rigid_bands": {"fermi_level_above_the_conduction_edge_eV": 0.785, "optical_mass_in_electron_masses": 0.42, "unscreened_plasma_energy_eV": 2.95, "states_at_the_fermi_level_per_eV_cm3": 5.5e+21}}, "band_at_the_fermi_surface": {"slope_over_the_undoped_band's": 0.99, "at_each_pair_of_k_points": [0.99, 0.99], "with_only_the_seven_nearest_put_down_to_the_array": 0.99, "with_the_array's_own_slowing": 0.98, "weight_kept_percent": 96, "on_the_dopant_percent": 9.9, "mostly_in_its_shell": "p", "on_the_replaced_atom_when_undoped_percent": 1.9}}, "LAK, a meta-GGA made for gaps and bonding": {"k_mesh": "6×6×6, shifted off Γ", "spin": "It was run without spin.", "outcome": "Each dopant gives 1 free electron to the host's conduction band, or 2.7×10²¹ cm⁻³.", "undoped_gap_eV": 5.528, "gap_change_eV": -0.195, "conduction_edge": {"shift_eV": -0.266, "weight_kept_percent": 98, "on_the_dopant_percent": 9.7}, "valence_edge": {"shift_eV": -0.071, "weight_kept_percent": 98, "on_the_dopant_percent": 0.9}, "free_electrons": {"with_the_dopant": {"fermi_level_above_the_conduction_edge_eV": 0.718, "fermi_level_above_the_valence_edge_eV": 6.051, "optical_mass_in_electron_masses": 0.455, "unscreened_plasma_energy_eV": 2.84}, "undoped_in_a_uniform_background": {"gap_change_eV": -0.047, "fermi_level_above_the_conduction_edge_eV": 0.725, "optical_mass_in_electron_masses": 0.447, "unscreened_plasma_energy_eV": 2.86}, "undoped_with_rigid_bands": {"fermi_level_above_the_conduction_edge_eV": 0.721, "optical_mass_in_electron_masses": 0.449, "unscreened_plasma_energy_eV": 2.86, "states_at_the_fermi_level_per_eV_cm3": 6e+21}}, "band_at_the_fermi_surface": {"slope_over_the_undoped_band's": 0.99, "at_each_pair_of_k_points": [0.99, 0.98], "with_only_the_seven_nearest_put_down_to_the_array": 0.98, "with_the_array's_own_slowing": 0.98, "weight_kept_percent": 96, "on_the_dopant_percent": 9.9, "mostly_in_its_shell": "p", "on_the_replaced_atom_when_undoped_percent": 2.0}}, "agreement": "The methods agree on the number of free carriers. At the undoped lattice the gap narrows in HSE06, r²SCAN, TASK and LAK. Against the rigid bands', the optical mass changes by no more than 8% in HSE06, r²SCAN, TASK and LAK."}, "run_times": ["PBEsol relaxation of a doped cell in VASP, 6 runs (64 atoms): 154 to 214 s each on 8 vCPUs (AMD EPYC).", "r²SCAN relaxation of a doped cell in VASP (64 atoms): 414 s on 8 vCPUs (AMD EPYC).", "r²SCAN relaxation of a doped cell in VASP (64 atoms): 1,070 s on 32 vCPUs (Intel Xeon).", "r²SCAN bands of the doped cell in VASP (64 atoms): 372 s on 8 vCPUs (AMD EPYC).", "r²SCAN stress of the doped cell in VASP (64 atoms): 402 s on 8 vCPUs (AMD EPYC).", "r²SCAN stress of the undoped cell in VASP (64 atoms): 207 s on 16 vCPUs (AMD EPYC).", "r²SCAN bands of the undoped cell in VASP (64 atoms): 329 s on 8 vCPUs (AMD EPYC).", "r²SCAN bands of the undoped cell with carriers in a uniform background in VASP (64 atoms): 298 s on 8 vCPUs (AMD EPYC).", "TASK bands of the doped cell in VASP (64 atoms): 293 s on 8 vCPUs (AMD EPYC).", "TASK bands of the undoped cell in VASP (64 atoms): 276 s on 8 vCPUs (AMD EPYC).", "TASK bands of the undoped cell with carriers in a uniform background in VASP (64 atoms): 356 s on 8 vCPUs (Intel Xeon).", "LAK bands of the doped cell in VASP (64 atoms): 365 s on 8 vCPUs (AMD EPYC).", "LAK bands of the undoped cell in VASP (64 atoms): 394 s on 8 vCPUs (Intel Xeon).", "LAK bands of the undoped cell with carriers in a uniform background in VASP (64 atoms): 494 s on 8 vCPUs (Intel Xeon).", "HSE06 bands of the doped cell in VASP (64 atoms): 1,895 s on 32 vCPUs (AMD EPYC).", "HSE06 bands of the undoped cell in VASP (64 atoms): 1,165 s on 32 vCPUs (AMD EPYC).", "HSE06 bands of the undoped cell with carriers in a uniform background in VASP (64 atoms): 923 s on 32 vCPUs (Intel Xeon)."]}